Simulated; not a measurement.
{"formula": "Sb4Se3S3", "space_group": "P2_1/m", "property": "point defect", "of": {"defect": "Se vacancy", "site": ["Se", "2e", 0.817, 0.25, 0.7128]}, "method": {"name": "HSE06 supercell at one k-point, with the atoms relaxed from where r²SCAN+rVV10 left them after a search in PBEsol, and corrected for its size, with r²SCAN+rVV10's changes of energy in a larger supercell of 120 atoms", "program": "VASP 6.6.1, with our DFT code for the band gap and the permittivities, and pydefect 0.10.1 for the correction", "known_error": "Seven anion vacancies' levels were 0.5 eV from measured ones on average; those tests had no larger supercell and no relaxation in the hybrid."}, "notes": ["An element's sites are numbered in the order in which the structure lists them.", "The remaining notes are on the crystal's structure and ground state.", "Without spin–orbit coupling, a narrow gap in r²SCAN+rVV10 of a compound of Sb, Te, Hg or Tl can be too wide as well as too narrow."], "caution": "Some of these results are doubtful; see the notes after them.", "values": {"host_band_gap_eV": 1.57, "stable_charges": [2, 0], "further_charges_may_be_stable": true, "transition_levels": [{"charges": "+2/0", "above_valence_band_eV": 1.11, "below_conduction_band_eV": 0.45}]}, "structure": {"cell": {"a": 11.366, "b": 3.913, "c": 11.876, "beta": 91}, "sites": [["Sb", "2e", 0.0246, 0.25, 0.3555], ["Sb", "2e", 0.4655, 0.25, 0.858], ["Sb", "2e", 0.6762, 0.25, 0.5312], ["Sb", "2e", 0.8296, 0.25, 0.0269], ["Se", "2e", 0.443, 0.25, 0.3698], ["Se", "2e", 0.697, 0.25, 0.2094], ["Se", "2e", 0.817, 0.25, 0.7128], ["S", "2e", 0.0586, 0.25, 0.8836], ["S", "2e", 0.1237, 0.25, 0.5415], ["S", "2e", 0.3784, 0.25, 0.0462]], "relaxed_in": "r²SCAN+rVV10", "starting_structure": "an ordered model of a disordered alloy, made by putting other elements into a structure from the Materials Project or the Crystallography Open Database and relaxing it with the learned potential PET-OMat"}, "ground_state": {"method": "r²SCAN+rVV10", "program": "our DFT code", "energy_above_hull_meV_per_atom": 1, "magnetic_order": "none"}, "notes_on_the_results": {"notes": ["Charges from +2 to 0 were calculated, in a supercell of 60 atoms whose images lie 11.4 Å apart. There, at one mean-value k-point, away from Γ, VASP relaxed 28 defect structures with PBEsol, and then, with r²SCAN+rVV10, the best at each charge that the defect held. A relaxation stops, often at its first step in the second functional, once it is predicted to gain under 4 meV more in the first or 8 meV in the second, and that gain is counted. One that runs out of steps may have up to 50 meV left. The size correction (after Kumagai and Oba) uses a static permittivity taken as 12 to 94 by axis. In our DFT code's perturbation theory with r²SCAN a polar vibration is too near zero in frequency to fix the permittivity, and that vibration is taken as real and very soft. Each of three sites of Se had its own search through the charges. The numbers here are for the site Se3, on which the defect costs least in r²SCAN+rVV10, to within 0.1 eV, in mid-gap.", "VASP then relaxed the perfect cell and three of the defect's structures in HSE06, on the same lattice but without dispersion forces. The perfect cell's atoms moved by up to 0.05 Å, which gained 0.25 eV, and the defect's structures were given the same moves beforehand. The valence-band top is the perfect cell's highest level, moved by r²SCAN's step from its k-point to the true top. The gap of 1.57 eV is HSE06's by our DFT code on r²SCAN's structure, plus the 0.03 eV by which relaxing widened it at the cell's k-point. These values leave out spin–orbit coupling, which narrows the ground state's gap by 0.04 eV.", "With r²SCAN+rVV10, VASP also relaxed the states that are stable or nearly so in a larger supercell, of 120 atoms whose images lie 16.3 Å apart, and corrected them likewise. That changed their energies by 0.00 eV at +2, −0.02 eV at +1 and +0.02 eV at 0. HSE06 wasn't run in that cell, and its energies at those charges are given the same changes.", "As the Fermi level rises through the gap, the defect's charge goes from +2 to 0. (+2/0) lies 1.11 eV above the valence-band top and 0.45 eV below the conduction-band bottom. It takes more than one electron at once (negative U), and there the charge +1 lies 0.31 eV higher.", "Counting from the valence-band top, the study from r²SCAN+rVV10's energies, in HSE06's gap of 1.54 eV on r²SCAN's structure, has (+2/0) at 1.02 eV.", "At a charge of +2, its 3 nearest Sb (at first 2.62 to 2.77 Å away) move by 0.2 to 0.7 Å outwards. At a charge of 0, its 3 nearest Sb (at first 2.62 to 2.77 Å away) move by up to 0.3 Å outwards and 0.6 Å inwards.", "The defect's own relaxation in HSE06 gained 0.03 eV at +2, 0.10 eV at +1 and 0.03 eV at 0.", "The following capture's numbers are only for information, and aren't settled, since one of its two states isn't counted as stable. At a charge of 0 the defect can capture a hole from the valence-band top, which frees 0.80 eV. The atoms then move, by 13.3 amu^½ Å in mass-weighted distance, and give 0.66 eV to phonons, so the emission peaks at 0.14 eV. Of that relaxation, 0.09 eV is the correction for the cell's size, mostly for the ions' polarisation beyond it. The motion and its forces are only those within the cell. By the forces that set off that motion, the phonons' mean energy is 8 meV, and so the Huang–Rhys factor is 87. That makes the band 0.17 eV wide at half its height in the cold, and 0.44 eV at 300 K. The two states' parabolas cross 0.01 eV up, which is the classical barrier to capture without light. Any error in HSE06's gap passes into these energies. This capture is at the level (+1/0), 0.80 eV above the valence-band top and 0.77 eV below the conduction-band bottom. That isn't among the levels above, since the state at a charge of +1 misses being stable by 0.31 eV where it comes nearest. In that state, with one unpaired electron and 65% of the atoms' spin on one Sb, its 3 nearest Sb (at first 2.62 to 2.77 Å away) move by up to 0.6 Å outwards and 0.4 Å inwards.", "No run was made at a negative charge, since the search stops where PBEsol shows no level of the defect's own for more electrons, so such a state isn't ruled out.", "The levels on the other sites are only for information, and are from r²SCAN+rVV10's energies in the first supercell, counted from HSE06's valence-band top. On Se2 it costs 0.07 eV more in mid-gap, and has (+2/0) at 1.03 eV. On Se1 it costs 0.17 eV more in mid-gap, and has (+2/0) at 0.99 eV; (0/−2) at 1.10 eV. Another site is within 0.1 eV of the cheapest somewhere in the gap, and its acceptor level may differ from the reported site's by over 0.25 eV, so the real crystal may have both sites' levels."]}, "run_times": {"this_property": ["Our DFT code, r²SCAN single point (20 atoms, 20 k-points): 14 s on 4 vCPUs (AMD EPYC).", "Our DFT code, r²SCAN single point (20 atoms, 84 k-points): 10 s on 16 vCPUs (AMD EPYC).", "Our DFT code, r²SCAN single point with band energies, 4 runs (20 atoms): from 9 s (48 k-points, bands at 4 k-points) to 18 s (20 k-points, bands at 66 k-points) on 16 vCPUs, summing to 48 s.", "Our DFT code, HSE06 single point with band energies (20 atoms, 36 k-points, bands at 8 k-points): 70 min on 32 vCPUs (AMD EPYC).", "Our DFT code, r²SCAN DFPT Γ-point phonons, permittivity and Born charges with their ground state (20 atoms, 48 k-points, 48-point k-mesh for the density and further k-points of its own for the field's response): 5.3 min on 16 vCPUs (AMD EPYC).", "Our DFT code, r²SCAN DFPT Γ-point phonons with their ground state (20 atoms, 162 k-points): 3.2 min on 16 vCPUs (AMD EPYC).", "pydefect, finite-size charge corrections, 32 runs: 2 to 4 s each on 4 vCPUs, summing to 97 s.", "Its runs, timed or not, include those on the perfect crystal, and the semilocal search for the defect's structures."]}}